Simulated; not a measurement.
{"formula": "Eu2Si2O7", "space_group": "P2_1/c", "property": "relaxed structure and formation energy", "method": {"name": "r²SCAN", "program": "dft", "known_error": "On oxides and halides in our tests, it missed measured formation enthalpies by 0.07 eV per atom and volumes by 1% on average. Its competing phases and elements may have used any of our builds. Put on one zero, their energies agreed within 0.13 meV per atom in nine of ten, but about one magnetic run in fifty ended in another state."}, "notes": ["The hull is built from a list of measured and predicted phases of these elements, in the same method. Most of those were relaxed by a learned potential and then loosely by DFT, which in a few left the potential's cell as it was.", "A label such as Eu1 counts that element's sites, in the structure's order.", "The measured crystal that matches it was made under high pressure, and may be only metastable at normal pressure.", "A real form can lie above another if it is made at high pressure or temperature. DFT can also misrank two forms, as r²SCAN puts rutile above anatase, and hcp Co above bcc.", "The relaxed crystal is itself among the listed phases, one from the Materials Project.", "r²SCAN puts Eu's filled 4f levels too high, which narrows the gap of a compound of divalent Eu or closes it, and its volume can be 5% too small. It also binds trivalent Eu too weakly, by about 0.6 eV for each Eu atom beyond its usual error, in our test against measurement.", "Beside the open 4f shell of trivalent Ce, Eu or Yb, the gap in r²SCAN usually opens at the 4f levels, and was 4 to 8 times too narrow in our tests on five oxides.", "r²SCAN can choose the wrong magnetic order, or give one to a crystal that really has none."], "caution": "Some of these results are doubtful; see the notes after them.", "values": {"formation_energy_eV_per_atom": -3.153, "energy_above_hull_meV_per_atom": 17, "cohesive_energy_eV_per_atom": 6.21, "band_gap_eV": 0.33, "gap_is_direct": false, "least_direct_gap_eV": 0.36, "density_g_per_cm3": 5.9, "volume_Å3_per_atom": 12.08, "magnetic_order": "ferromagnetic", "kind_of_order_is_decided_in_this_method": true, "net_moment_μB_per_formula_unit": 12.0, "dimensions_of_bonding": 3, "is_polar": false, "nearest_neighbours_Å": {"Si–O": 1.61, "Eu–O": 2.3}, "neighbours": {"Eu1": "8 O at 2.30 to 2.59 Å [2 more O at 3.49 to 3.56 Å]", "Eu2": "9 O at 2.37 to 2.94 Å [1 more O at 3.29 Å]", "Si1 and Si2": "4 O at 1.61 to 1.66 Å [SiO₄ tetrahedron, angles 103 to 115°]", "O1 and O3": "1 Si at 1.64 Å and 3 Eu at 2.40 to 2.59 Å", "O2 and O6": "1 Si at 1.61 Å and 2 Eu at 2.30 to 2.44 Å", "O4": "1 Si at 1.62 Å and 3 Eu (1 at 2.45, 1 at 2.49 and 1 at 2.94 Å)", "O5": "1 Si at 1.62 Å and 3 Eu (1 at 2.37, 1 at 2.58 and 1 at 2.88 Å)", "O7": "2 Si at 1.65 and 1.66 Å (124° apart) and 1 Eu at 2.63 Å"}, "shortest_distances_of_other_pairs_Å": {"Si–Si": 2.92, "Eu–Si": 3.12, "Eu–Eu": 3.79}, "lowest_mixture_of_other_formulas": [{"formula": "Eu5Si3O13", "space_group": "P6_3/m", "share_of_atoms": 0.764, "formation_energy_eV_per_atom": -3.287, "structure_is_from": "the Materials Project"}, {"formula": "SiO2", "space_group": "P3_221", "share_of_atoms": 0.218, "formation_energy_eV_per_atom": -3.021, "structure_is_from": "the Materials Project"}, {"formula": "O2", "space_group": "C2/m", "share_of_atoms": 0.018, "formation_energy_eV_per_atom": -0.028, "structure_is_from": "the Materials Project"}], "energy_above_that_mixture_meV_per_atom": 17}, "measured": ["Measured at an unlisted temperature: a = 6.578 Å, b = 6.665 Å, c = 12.583 Å and β = 107.99° (Fleet and Liu, Journal of Solid State Chemistry 161, 166, 2001; COD 1526037). That crystal was made under high pressure. The relaxed volume is 1.3% larger. In the measured cell, the relaxed fractional coordinates put every atom within 0.06 Å of its measured place.", "Measured on Eu2Si2O7 (type E (orthorhombic)): density 5.22 g/cm³ (powder, 293 K, pycnometer).", "Measured on Eu2Si2O7 (type F (triclinic), P-1): density 5.33 g/cm³ (powder, X-ray density).", "Measured on Eu2Si2O7 (type B (triclinic), P-1): density 5.62 g/cm³ (powder, X-ray density)."], "structure": {"cell": {"a": 6.585, "b": 6.697, "c": 12.731, "beta": 108.81}, "sites": [["Eu", "4e", 0.0294, 0.106, 0.3624], ["Eu", "4e", 0.3539, 0.175, 0.156], ["Si", "4e", 0.2066, 0.5776, 0.3922], ["Si", "4e", 0.3989, 0.6719, 0.0865], ["O", "4e", 0.0009, 0.7225, 0.3346], ["O", "4e", 0.1578, 0.1069, 0.961], ["O", "4e", 0.2247, 0.0109, 0.5511], ["O", "4e", 0.2956, 0.5095, 0.293], ["O", "4e", 0.3027, 0.6751, 0.6571], ["O", "4e", 0.3705, 0.0853, 0.3417], ["O", "4e", 0.405, 0.7156, 0.4725]], "relaxed_in": "r²SCAN", "before_relaxation": {"source": "a measured one from the Crystallography Open Database", "space_group": "P2_1/c", "cell": {"a": 6.578, "b": 6.665, "c": 12.583, "beta": 107.99}, "sites": [["Eu", "4e", 0.0297, 0.1062, 0.3618], ["Eu", "4e", 0.3538, 0.1823, 0.1562], ["Si", "4e", 0.208, 0.5753, 0.3907], ["Si", "4e", 0.3967, 0.6744, 0.0848], ["O", "4e", 0.003, 0.7209, 0.3341], ["O", "4e", 0.1605, 0.1098, 0.9612], ["O", "4e", 0.2238, 0.0101, 0.5485], ["O", "4e", 0.2919, 0.5062, 0.2891], ["O", "4e", 0.2973, 0.6698, 0.6541], ["O", "4e", 0.3748, 0.0868, 0.3419], ["O", "4e", 0.4044, 0.7151, 0.4694]]}}, "notes_on_the_results": {"notes": ["DFT reaches this structure both by itself and after a learned potential has taken the relaxation's first steps. No distortion of lower symmetry was looked for, except any that an order of spins or orbitals brings, so the crystal may be unstable against one.", "Through its 8 O, Eu1 shares a face with 1 Eu, edges with 4 Eu and 2 Si, and corners with 3 Eu and 4 Si. Through its 9 O, Eu2 shares a face with 1 Eu, edges with 5 Eu and 2 Si, and corners with 1 Eu and 6 Si. Through its 4 O, each Si shares edges with 2 Eu, and corners with 5 Eu and 1 Si (Si–O–Si 124°).", "The formation energy is relative to distorted bcc Eu (antiferromagnetic in r²SCAN), diamond Si and O₂ molecules.", "Another structure of this formula, one from the Materials Project in space group Pnma, lies 9 meV per atom below the crystal. That structure has a formation energy of −3.162 eV per atom and 13.4 Å³ per atom, and is listed with 44 atoms in its primitive cell. On its own mesh of k-points, that structure's gap is 0.3 eV in r²SCAN (a full calculation may find another magnetic order, and a gap that differs by about 1 eV).", "Its Eu has a moment of about 6 μB, which marks it as trivalent, or nearly so. The real trivalent ion has no moment in its ground state, since its orbital moment, which is left out here, cancels its spin. r²SCAN also puts its one empty majority-spin 4f level at or just above the Fermi level, which closes any real gap or makes it far too narrow.", "The band gap is indirect, from the zone-boundary point k = (0.5, 0, 0) to the zone-boundary point k = (0.5, 0.5, 0). Both edges of the gap belong to the majority spin. The least direct gap within one spin lies at the zone-boundary point k = (0.5, 0, 0). Here k is in the reciprocal axes of the conventional cell."]}, "run_times": {"relaxation_and_ground_state": ["The learned potential PET-OMat, first guess at the structure, which DFT may not use (44 atoms): 12 s on 4 vCPUs (AMD EPYC).", "r²SCAN single point, 60 runs (spin-polarised): from 14 s (44 atoms, 24 k-points) to 2.1 min (44 atoms, 72 k-points) on 16 vCPUs, summing to 32 min.", "r²SCAN relaxation, 2 runs (44 atoms, spin-polarised): 26 s (24 k-points, 6 steps) and 37 s (36 k-points, 7 steps) on 16 vCPUs (AMD EPYC).", "r²SCAN single point with band energies, 3 runs (44 atoms, 72 k-points, spin-polarised): from 41 s (bands at 33 k-points) to 1.9 min (bands at 22 k-points) on 16 vCPUs, summing to 3.6 min.", "Together these used 9.9 vCPU-hours."]}}